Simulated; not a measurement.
{"formula": "Zn2MnTaO6", "space_group": "P1", "property": "effective masses", "method": {"name": "r²SCAN+U without spin–orbit coupling or phonons, as the bare bands' conductivity masses, averaged over each edge's carriers at 300 K", "program": "The DFT code and BoltzTraP2 26.3.1", "known_error": "We have no test on magnets, whose masses depend strongly on the functional and the U."}, "notes": ["A carrier's mass is the harmonic mean over directions.", "The distance to the next band is the least at one k-point, among the states within 0.1 eV of the edge.", "The moments are held in their order, which a real crystal may have lost at 300 K. Another order, even of nearly the same energy, can halve or double a heavy mass.", "Values are capped at 50 mₑ. A heavier mass is only rough, and the interpolation's noise can make it far too light.", "These masses can depend strongly on the U, and with the same U two codes differed by a quarter in one of our tests. Real carriers in such a crystal may hop as small polarons, which are left out.", "The remaining notes are on the crystal's structure and ground state.", "In our tests on oxides, the gap in r²SCAN with a U missed measured ones by 0.5 eV on average, and was about as often too wide as too narrow.", "r²SCAN+U can choose the wrong magnetic order, or give one to a crystal that really has none."], "caution": "Some of these results are doubtful; see the notes after them.", "structure": {"cell": {"a": 5.063, "b": 5.193, "c": 5.382, "alpha": 63.14, "beta": 89.75, "gamma": 61.9}, "sites": [["Zn", "1a", 0, 0, 0], ["Zn", "1a", 0.499, 0.017, 0.459], ["Mn", "1a", 0.7733, 0.4603, 0.3181], ["Ta", "1a", 0.2698, 0.4644, 0.8115], ["O", "1a", 0.0275, 0.5798, 0.0883], ["O", "1a", 0.1905, 0.9177, 0.6325], ["O", "1a", 0.3734, 0.9916, 0.0978], ["O", "1a", 0.5442, 0.3076, 0.587], ["O", "1a", 0.6637, 0.2978, 0.1038], ["O", "1a", 0.8992, 0.5745, 0.58]], "relaxed_in": "r²SCAN+U (U = 1.7 eV on Mn)", "starting_structure": "a calculated one from the Alexandria database"}, "values": {"electron_mass_mₑ": 1.2, "electron_masses_by_direction_mₑ": {"at 20° from c": 0.74, "at 20° from a": 0.87, "normal to the ac plane": "over 50"}, "electron_density_of_states_mass_mₑ": 2.5, "effective_density_of_conduction_states_at_300_K_per_cm3": 1e+20, "distance_to_the_next_conduction_band_of_its_spin_eV": 1.62, "hole_mass_mₑ": 1.8, "hole_masses_by_direction_mₑ": {"at 9° from the normal to the ac plane": 0.87, "at 13° from [10−1]": 3.5, "at 7° from [101]": 5.2}, "hole_density_of_states_mass_mₑ": 2.2, "effective_density_of_valence_states_at_300_K_per_cm3": 8.2e+19, "distance_to_the_next_valence_band_of_its_spin_eV": 0.65}, "ground_state": {"method": "r²SCAN+U", "program": "dft", "energy_above_hull_meV_per_atom": 56, "magnetic_order": "antiferromagnetic"}, "notes_on_the_results": {"notes": ["Electrons: 0.74 mₑ at 20° from c, 0.87 at 20° from a and 970 normal to the ac plane, with a harmonic mean of 1.20. Their density-of-states mass, with all bands and valleys, is 2.52 mₑ. At the edge's own wavevector, the next band of its spin lies 1.68 eV higher. Among the states within 0.1 eV of the edge, that vertical distance falls to about 1.62 eV.", "The gap of these bands, 1.33 eV, is well under HSE06's, 2.74, but HSE06 can overstate the gaps of such compounds, so either may be the nearer.", "The magnetic cell is twice as large as the crystal's primitive cell. That folds the bands, so the next band can be the same one, brought from another wavevector."]}, "run_times": {"this_property": ["r²SCAN+U single point with band energies, 6 runs (20 atoms, 192 k-points, spin-polarised): from 46 s (bands at 1 k-point) to 2.8 min (bands at 320 k-points) on 16 vCPUs (AMD EPYC), summing to 10 min.", "BoltzTraP2, band interpolation and Boltzmann transport (20 atoms, 4 bands, 657 irreducible k-points): 12 s on 4 vCPUs (Intel Xeon).", "Together these used 2.7 vCPU-hours."]}}